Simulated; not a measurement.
{"formula": "CaIr4Sn6", "space_group": "I-42m", "property": "relaxed structure and formation energy", "method": {"name": "r²SCAN", "program": "our DFT code", "known_error": "On alloys and other crystals with few anions or none in our tests, it missed measured formation enthalpies by 0.05 eV per atom and volumes by 1.5% on average. Its competing phases and elements may have used any of our builds. Put on one zero, their energies agreed within 0.13 meV per atom in nine of ten, but about one magnetic run in fifty ended in another state."}, "notes": ["A learned potential took the relaxation's first steps, and DFT finished it. No distortion of lower symmetry was looked for, except any that an order of spins or orbitals brings, so the crystal may be unstable against one.", "The values with spin–orbit coupling rest on a further run, with no atom moved. All the others leave it out. In our tests on six compounds, our DFT code and VASP differed by 0.01 eV per atom on average in the coupling's effect on the formation energy.", "The hull is built from a list of measured and predicted phases of these elements, in the same method. Most of those were relaxed by a learned potential and then loosely by DFT, which in a few left the potential's cell as it was.", "In our tests the cohesive energies of 22 transition metals missed by 0.4 eV per atom on average, and a compound carries its elements' errors in proportion.", "The states at the Fermi level are averaged over about 0.1 eV.", "A label such as Sn1 counts that element's sites, in the structure's order.", "The formation energy is relative to fcc Ca, fcc Ir and grey Sn.", "Our list of phases has no other structure of this formula, so none was compared.", "r²SCAN puts grey tin, the reference for Sn, about 0.1 eV per atom too far below white tin, the metal (against the real difference in Mehl et al., arXiv:2010.07168). So a metal's formation energy can be about 0.1 eV too high for each Sn atom, as our fit to measured intermetallics also finds, with a wide scatter. That changes its energy above the hull only where elemental Sn is a competing phase."], "structure": {"cell": {"a": 6.988, "c": 9.683}, "sites": [["Ca", "2a", 0, 0, 0], ["Ir", "8i", 0.1826, 0.1826, 0.4211], ["Sn", "4c", 0, 0.5, 0], ["Sn", "8i", 0.1659, 0.1659, 0.7027]], "relaxed_in": "r²SCAN", "before_relaxation": {"source": "a calculated one, made by putting other elements into a structure from the Materials Project or the Crystallography Open Database and relaxing it with the learned potential PET-OMat", "space_group": "I-42m", "cell": {"a": 7.043, "c": 9.771}, "sites": [["Ca", "2a", 0, 0, 0], ["Ir", "8i", 0.1825, 0.1825, 0.4238], ["Sn", "4c", 0, 0.5, 0], ["Sn", "8i", 0.1669, 0.1669, 0.7049]]}}, "values": {"formation_energy_eV_per_atom": -0.454, "energy_above_hull_meV_per_atom": 0, "cohesive_energy_eV_per_atom": 5.01, "band_gap_eV": 0.0, "states_at_fermi_level_per_eV_per_atom": 0.19, "unenhanced_sommerfeld_coefficient_mJ_per_K2_per_mol_of_atoms": 0.45, "density_g_per_cm3": 10.68, "volume_Å3_per_atom": 21.5, "magnetic_order": "none", "formation_energy_with_spin_orbit_eV_per_atom": -0.434, "band_gap_with_spin_orbit_eV": 0.0, "states_at_fermi_level_with_spin_orbit_per_eV_per_atom": 0.18, "dimensions_of_bonding": 3, "is_polar": false, "nearest_neighbours_Å": {"Ir–Sn": 2.59, "Ca–Ir": 3.23}, "neighbours": {"Ca": "4 Ir at 3.23 Å and 12 Sn (4 at 3.31, 4 at 3.49 and 4 at 3.84 Å)", "Ir": "6 Sn at 2.59 to 2.73 Å, 2 Ir at 2.97 Å and 1 Ca at 3.23 Å", "Sn1": "4 Ir at 2.67 Å, 4 Sn at 3.26 Å and 2 Ca at 3.49 Å", "Sn2": "4 Ir (1 at 2.59, 2 at 2.72 and 1 at 2.73 Å), 3 Sn (2 at 3.26 and 1 at 3.28 Å) and 2 Ca at 3.31 and 3.84 Å [6 more Sn at 3.80 to 3.88 Å]"}, "lowest_mixture_of_other_formulas": [{"formula": "CaIr2Sn4", "space_group": "Pnma", "share_of_atoms": 0.636, "formation_energy_eV_per_atom": -0.505, "structure_is_from": "Alexandria"}, {"formula": "IrSn", "space_group": "P6_3/mmc", "share_of_atoms": 0.364, "formation_energy_eV_per_atom": -0.253, "structure_is_from": "the Materials Project"}], "energy_above_that_mixture_meV_per_atom": -40}, "notes_on_the_results": {"notes": ["The relaxed crystal is itself among the listed phases, one from OQMD.", "No lower state came from starting with parallel spins."]}, "run_times": {"relaxation_and_ground_state": ["The learned potential PET-MAD, first guess at the structure, which DFT may not use (11 atoms): 25 s on 4 vCPUs (AMD EPYC).", "Our DFT code, r²SCAN single point, 5 runs (11 atoms): from 10 s (5×5×5 k-mesh, light settings) to 25 s (7×7×7 k-mesh) on 4 vCPUs (AMD EPYC), summing to 97 s.", "Our DFT code, r²SCAN relaxation (11 atoms, 192 k-points, 5 steps): 16 s on 16 vCPUs (AMD EPYC).", "Our DFT code, r²SCAN single point with band energies (11 atoms, 192 k-points, bands at 106 k-points): 19 s on 16 vCPUs (AMD EPYC).", "Our DFT code, r²SCAN single point with density of states (11 atoms, 75 k-points, 600-point k-mesh for the density of states): 32 s on 4 vCPUs (AMD EPYC).", "Our DFT code, r²SCAN+SOC single point with density of states (11 atoms, 75 k-points, 600-point k-mesh for the density of states): 28 s on 16 vCPUs (AMD EPYC).", "Together these used 27 vCPU-minutes."]}}